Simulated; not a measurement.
{"formula": "Rb2KWO3F3", "space_group": "Fmm2", "property": "refractive index and optical absorption", "method": {"name": "r²SCAN by independent particles, moved to HSE06's gap, without excitons, local fields, phonons or spin–orbit coupling", "program": "dft", "known_error": "In our tests on 54 crystals with direct gaps over 1.2 eV, it missed the refractive index measured below the gap by 3% on average, while Abbe numbers were about a quarter too high, and absorption near the edge was often only half the measured."}, "notes": ["If p, d or f levels of W form a band edge, spin–orbit coupling mixes them, which can brighten a weak or forbidden transition, though not one that parity forbids, and can shrink the spread between polarisations.", "The onsets share the error of HSE06's gap. In our tests on 35 oxides of early transition metals to which it gave over 4 eV, HSE06's gap was always wider than the measured one, mostly an edge of absorption, by 1.0 eV on average.", "The remaining notes are on the crystal's structure and ground state.", "In a wide-gap oxide of Ti, V, Nb, Ta, Mo or W, the gap in r²SCAN is typically 0 to 15% below the measured edge of absorption, by our tests."], "structure": {"cell": {"a": 8.797, "b": 8.961, "c": 9.114}, "sites": [["Rb", "8b", 0.25, 0.25, 0], ["K", "4a", 0, 0, 0.2397], ["W", "4a", 0, 0, 0.7541], ["O", "4a", 0, 0, 0.9478], ["O", "8d", 0.203, 0, 0.7145], ["F", "4a", 0, 0, 0.5155], ["F", "8c", 0, 0.2198, 0.7377]], "relaxed_in": "r²SCAN", "starting_structure": "a calculated one from the Materials Project"}, "values": {"refractive_index_at_long_wavelengths": 1.64, "electronic_permittivity": 2.71, "refractive_index_at_589_nm": 1.67, "refractive_index_at_589_nm_by_polarisation": {"along a": 1.79, "along b": 1.55, "along c": 1.66}, "birefringence_at_long_wavelengths": 0.223, "birefringence_at_589_nm": 0.246, "abbe_number": 41, "onset_of_direct_absorption_at_1_per_μm_eV": 5.8, "onset_above_band_gap_eV": 0.86, "onset_of_direct_absorption_at_10_per_μm_eV": 6.19, "direct_absorption_at_589_nm_per_μm": 0, "efficiency_of_an_ideal_solar_cell_0.5_μm_thick_by_direct_absorption_percent": 0.0}, "ground_state": {"method": "r²SCAN", "program": "dft", "energy_above_hull_meV_per_atom": 77, "magnetic_order": "none"}, "notes_on_the_results": {"notes": ["Every transition is moved up by 1.28 eV, which makes the least direct gap 5.05 eV, as in HSE06. The band gap in HSE06 is 4.94 eV, and without phonons nothing is absorbed between the two.", "The transition across r²SCAN's least direct gap, at Γ, is forbidden or nearly so: its Kane energy 2|p|²/m is under 0.01 eV. The first transition at that point whose mean Kane energy is 1 eV or more lies 1.17 eV higher.", "Direct absorption that is under 1 per μm, but can still matter in a thick piece, begins at the least direct gap of 5.05 eV.", "Some polarisation reaches 1 per μm at 5.44 eV, and each has done so by 6.76 eV. But they don't all reach it at once until 7.02 eV. By axis, it is first reached at 6.06 eV along a, 5.44 eV along b and 6.75 eV along c.", "Up to 12 eV, the mean ε₂, smoothed by 0.1 eV, has peaks of 4.7 at 6.5 eV, 6.2 at 7.3 eV, 1.9 at 9.1 eV and 2.2 at 10.2 eV."]}, "run_times": {"this_property": ["HSE06 single point with band energies (10 atoms, 3×3×3 k-mesh, bands at 4 k-points): 6 s on 16 vCPUs (AMD EPYC).", "r²SCAN single point with independent-particle optics (10 atoms, 5×5×5 k-mesh, 82 bands, k·p interpolation between the k-points): 27 s on 4 vCPUs (AMD EPYC).", "r²SCAN single point with independent-particle optics (10 atoms, 5×5×5 k-mesh, 1 k-point for the optics, 25 empty bands): 28 s on 4 vCPUs (Intel Xeon).", "Together these used 5.3 vCPU-minutes."]}}